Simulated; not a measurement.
{"material": "CrB on GaN(000-1)", "family": "contacts to nitride semiconductors", "design": {"semiconductor": "GaN", "face": "(000-1)", "contact": "CrB"}, "name": "CrB on GaN(000-1)", "semiconductor": "GaN", "semiconductor_face": "(000-1)", "contact": "CrB", "contact_structure": "relaxed from COD 9008948", "contact_space_group": "Cmcm", "spin": "none, so any magnetic order is left out", "terminating_element": null, "segregated_element": null, "method": "Periodic cells of alternating semiconductor and contact, each with two interfaces and its own orientation of the contact, which takes the strain. The learned potential PET-MAD chose each cell's endings and arrangement. Our DFT code then relaxed all but the semiconductor's middle in r²SCAN (PAW, 480 eV). A barrier joins r²SCAN's Fermi level to the bulk's HSE06 band edges through the electrostatic potential in that middle, with spin–orbit coupling in the valence edge. It is the named face's, and the interface energy is the mean of that face's and the opposite one's. The interface energy is against the bulk semiconductor and the strained contact, whose strain energy is the learned potential's, at the chemical potentials given, which are in the middle of any range that is left free, and against the pure element for any added atoms. That with no reservoir has each cell at the potentials that favour it least, of those that the two crystals allow. A relaxation has settled once its forces are under 0.12 eV/Å and the next step promises under 0.03 eV, or once they are under 0.35 eV/Å and two steps have gained under 0.03 eV.", "check_against_measurements": {"summary": "This method failed its comparison with measurements on such contacts. Against published electron barriers of 13 contacts on GaN and AlN, it was 1.16 eV off (root mean square), though studies of n-type and p-type layers differ by more than that among themselves. Within one study, the difference between two contacts was 1.00 eV off, which is worse than the 0.42 eV of predicting none. AlGaN₂, BN, most compounds and interface energies are unchecked. That comparison came before the search was made to favour stoichiometric faces, and a rerun of most of its cases was still worse than predicting none. The calculated gaps of GaN and AlN are 3.15 and 5.61 eV, against a measured 3.43 (Liu et al., MRS Proceedings) and 6.02 (Physical Review B 82, 075208, 2010). So these values are this method's, and aren't known to be a real contact's.", "properties": {}}, "notes": ["on this polar face the barrier is rough, as the potential's slope in the semiconductor's middle is followed in a straight line to the face", "every interface is clean and at 0 K; the search lets the outer 3 to 4 Å of each crystal mix, which for a reactive metal can take up most or all of the contact, as that may be only 11 Å thick", "the search is short and can miss the lowest arrangement, and the barriers have no image lowering or band bending", "the k-mesh is shifted to leave out the zone's centre, so states at a band's very edge aren't sampled; a negative barrier means that the Fermi level lies in the band, and its size is rough", "VASP supplied the band edges' small steps from the k-mesh to the true extrema, and the spin–orbit shift", "in choosing the cells, any more or less N than a stoichiometric face has was priced at whichever end of the semiconductor's range of chemical potentials favours it least", "the search could add or remove outer atoms, so the element that meets the contact needn't be the one that usually ends this face"], "caution": "Some of these results are doubtful; see the notes after them.", "electron_barrier_eV": 0.54, "hole_barrier_eV": 2.61, "hse06_band_gap_eV": 3.15, "interface_energy_J_per_m2": 2.45, "interface_energy_with_no_reservoir_J_per_m2": 3.08, "values_are": "means over the cells", "cells_without_a_result": 0, "barrier_standard_error_eV": 0.29, "barrier_standard_error_is": "from these cells' scatter", "chemical_potentials_against_the_elements_eV": {"Ga": -0.65, "N": -0.65, "Cr": -0.54, "B": -0.54}, "cells": [{"contact_face": "(001)", "contact_strains_percent": [2.5, 1.2], "area_angstrom2": 70.4, "formula": "B59Cr59Ga65N68", "electron_barrier_eV": 0.43, "hole_barrier_eV": 2.72, "interface_energy_J_per_m2": 3.12, "rough_electron_barrier_at_the_opposite_face_eV": 0.76, "k_mesh": [4, 4, 1], "largest_force_eV_per_angstrom": 0.177, "relaxation_settled": true, "thickest_mixed_layer_angstrom": 0.1, "contact_atoms": 118, "contact_atoms_over_3.6_angstrom_from_the_semiconductors": 72, "structure_from_the_learned_potential": {"lattice_angstrom": [[6.377, 5.523, 0.0], [-6.377, 5.523, 0.0], [5.252, 0.431, 36.371]], "species": ["Cr", "B", "B", "B", "Cr", "Cr", "Cr", "B", "Cr", "Cr", "B", "B", "Cr", "B", "B", "Cr", "B", "Cr", "B", "Cr", "B", "B", "Cr", "Cr", "Cr", "Cr", "Cr", "Cr", "Cr", "Cr", "B", "B", "B", "B", "B", "B", "N", "N", "Cr", "N", "N", "Ga", "Ga", "Ga", "Ga", "N", "N", "Ga", "Ga", "N", "N", "Ga", "N", "N", "N", "Ga", "N", "Ga", "Ga", "Ga", "Ga", "Ga", "Ga", "Ga", "Ga", "Ga", "N", "N", "N", "N", "N", "N", "N", "N", "Ga", "Ga", "Ga", "Ga", "Ga", "Ga", "Ga", "Ga", "N", "N", "N", "N", "N", "N", "N", "N", "Ga", "Ga", "Ga", "Ga", "Ga", "Ga", "Ga", "Ga", "N", "N", "N", "N", "N", "N", "N", "N", "Ga", "Ga", "Ga", "Ga", "Ga", "Ga", "Ga", "Ga", "N", "N", "N", "N", "N", "N", "N", "N", "Ga", "Ga", "Ga", "Ga", "Ga", "Ga", "Ga", "Ga", "N", "N", "N", "N", "N", "N", "N", "N", "Ga", "Ga", "Ga", "Ga", "Ga", "Ga", "Ga", "Ga", "N", "N", "N", "N", "N", "N", "N", "N", "Ga", "Ga", "Ga", "Ga", "Ga", "Ga", "Ga", "Ga", "N", "N", "N", "N", "N", "N", "N", "N", "B", "B", "B", "B", "Cr", "Cr", "Cr", "Cr", "B", "B", "B", "B", "Cr", "Cr", "B", "B", "Cr", "Cr", "Cr", "Cr", "B", "B", "B", "B", "B", "B", "B", "Cr", "Cr", "Cr", "Cr", "Cr", "Cr", "B", "B", "B", "B", "B", "B", "Cr", "Cr", "Cr", "Cr", "Cr", "Cr", "B", "B", "B", "B", "B", "B", "Cr", "Cr", "Cr", "Cr", "Cr", "Cr", "B", "B", "B", "B", "B", "B", "Cr", "Cr", "Cr", "Cr", "Cr", "Cr", "B", "B", "B", "B", "B", "B", "Cr", "Cr", "Cr", "Cr", "Cr", "Cr"], "cartesian_positions_angstrom": [[1.014, 4.702, -13.983], [3.161, 3.898, -14.007], [4.227, 6.655, -14.0], [-1.064, 3.88, -13.98], [-0.046, 1.907, -13.985], [-3.238, 4.689, -13.989], [2.07, 7.457, -13.991], [-4.269, 6.646, -13.971], [5.258, 4.688, -13.981], [-2.18, 7.449, -13.976], [-0.024, 6.682, -13.986], [1.034, 9.423, -13.975], [2.037, 2.752, -12.607], [-0.084, 3.487, -12.547], [5.158, 6.256, -12.569], [-1.124, 5.494, -12.592], [-2.267, 9.082, -12.569], [3.061, 5.544, -12.572], [-4.406, 3.522, -12.552], [-2.2, 2.732, -12.542], [0.949, 6.34, -12.552], [-3.302, 6.294, -12.51], [-5.398, 5.482, -12.5], [-0.082, 8.307, -12.493], [1.016, 4.767, -11.189], [-0.067, 1.692, -11.139], [-3.188, 4.564, -11.267], [2.05, 7.483, -11.136], [5.19, 4.695, -11.134], [-2.237, 7.566, -11.162], [0.024, 6.742, -11.126], [3.1, 4.035, -11.124], [-4.279, 6.664, -11.041], [4.153, 6.642, -11.06], [-0.956, 3.722, -11.022], [1.12, 9.444, -10.87], [0.067, 3.417, -9.953], [5.023, 6.324, -9.96], [1.915, 2.822, -9.944], [-4.121, 3.546, -9.956], [3.823, 3.544, -9.922], [-1.349, 5.608, -10.091], [4.8, 6.457, -8.095], [-3.317, 3.662, -8.135], [-0.054, 3.692, -8.019], [1.642, 2.79, -7.567], [0.053, 5.523, -7.448], [3.338, 3.744, -7.998], [1.596, 6.411, -8.373], [-1.674, 2.784, -7.508], [3.188, 5.568, -7.497], [-4.768, 6.43, -8.189], [0.04, 0.007, -7.491], [-3.247, 5.499, -7.445], [1.532, 8.202, -7.466], [0.022, 9.206, -8.096], [-1.528, 8.28, -7.387], [-1.607, 6.44, -7.905], [-3.213, 5.504, -5.483], [-1.57, 8.288, -5.436], [-1.622, 2.766, -5.519], [0.031, 5.52, -5.49], [1.576, 8.254, -5.515], [0.012, 0.004, -5.507], [1.611, 2.764, -5.514], [3.18, 5.548, -5.525], [-4.784, 6.458, -4.883], [3.191, 3.694, -4.897], [-3.209, 3.666, -4.88], [-1.596, 6.426, -4.886], [0.015, 9.217, -4.866], [4.787, 6.445, -4.901], [-0.0, 3.664, -4.911], [1.601, 6.438, -4.858], [-4.783, 6.443, -2.917], [3.188, 3.682, -2.917], [-3.188, 3.682, -2.917], [-1.594, 6.443, -2.917], [0.0, 9.204, -2.917], [4.783, 6.443, -2.917], [0.0, 3.682, -2.917], [1.594, 6.443, -2.917], [-3.188, 5.522, -2.277], [-1.594, 8.284, -2.277], [-1.594, 2.761, -2.277], [0.0, 5.522, -2.277], [1.594, 8.284, -2.277], [0.0, 0.0, -2.277], [1.594, 2.761, -2.277], [3.188, 5.522, -2.277], [-3.188, 5.522, -0.32], [-1.594, 8.284, -0.32], [-1.594, 2.761, -0.32], [0.0, 5.522, -0.32], [1.594, 8.284, -0.32], [0.0, 0.0, -0.32], [1.594, 2.761, -0.32], [3.188, 5.522, -0.32], [-4.783, 6.443, 0.32], [3.188, 3.682, 0.32], [-3.188, 3.682, 0.32], [-1.594, 6.443, 0.32], [0.0, 9.204, 0.32], [4.783, 6.443, 0.32], [0.0, 3.682, 0.32], [1.594, 6.443, 0.32], [-4.783, 6.443, 2.277], [3.188, 3.682, 2.277], [-3.188, 3.682, 2.277], [-1.594, 6.443, 2.277], [0.0, 9.204, 2.277], [4.783, 6.443, 2.277], [0.0, 3.682, 2.277], [1.594, 6.443, 2.277], [-3.188, 5.522, 2.917], [-1.594, 8.284, 2.917], [-1.594, 2.761, 2.917], [0.0, 5.522, 2.917], [1.594, 8.284, 2.917], [0.0, 0.0, 2.917], [1.594, 2.761, 2.917], [3.188, 5.522, 2.917], [-3.188, 5.527, 4.86], [-1.59, 8.286, 4.857], [-1.586, 2.764, 4.857], [-0.002, 5.523, 4.854], [1.595, 8.288, 4.859], [-0.003, 0.003, 4.858], [1.591, 2.765, 4.863], [3.19, 5.527, 4.863], [-4.787, 6.441, 5.511], [3.191, 3.681, 5.505], [-3.18, 3.681, 5.506], [-1.59, 6.445, 5.515], [0.001, 9.207, 5.515], [4.783, 6.451, 5.525], [-0.003, 3.692, 5.532], [1.586, 6.444, 5.51], [-3.157, 3.68, 7.433], [1.574, 6.445, 7.438], [3.191, 3.671, 7.436], [-1.583, 6.452, 7.447], [-4.804, 6.432, 7.445], [-0.0, 9.214, 7.451], [4.788, 6.456, 7.467], [-0.006, 3.706, 7.474], [3.17, 5.523, 8.066], [-3.183, 5.524, 8.075], [1.585, 2.757, 8.079], [1.62, 8.292, 8.077], [-1.589, 8.284, 8.112], [6.361, 5.516, 8.136], [-1.58, 2.771, 8.169], [-0.009, 5.545, 8.189], [3.133, 5.495, 9.968], [1.66, 8.306, 9.981], [-3.191, 5.53, 9.982], [1.59, 2.722, 9.996], [-1.576, 8.3, 10.053], [-0.04, 11.003, 10.098], [-1.553, 2.757, 10.127], [-0.021, 5.585, 10.157], [3.17, 3.669, 10.624], [-4.81, 6.408, 10.633], [0.047, 9.144, 10.672], [4.718, 6.408, 10.696], [-3.145, 3.731, 10.726], [1.62, 6.505, 10.732], [0.076, 3.728, 10.756], [-1.677, 6.481, 10.778], [1.883, 6.615, 12.212], [0.417, 3.673, 12.214], [-3.093, 3.835, 12.222], [-2.027, 6.617, 12.229], [4.145, 6.05, 12.463], [2.966, 3.351, 12.473], [-4.566, 6.102, 12.485], [0.538, 8.8, 12.492], [-1.254, 3.211, 13.139], [-4.303, 4.301, 13.607], [-3.175, 7.104, 13.615], [0.928, 7.025, 13.633], [3.065, 7.834, 13.702], [1.992, 5.055, 13.707], [-0.142, 4.402, 13.713], [4.19, 4.375, 13.719], [-2.275, 5.107, 13.757], [0.978, 2.34, 13.761], [-1.145, 7.94, 13.764], [-0.06, 10.672, 13.793], [-1.162, 1.596, 13.796], [1.908, 6.723, 15.147], [-3.392, 3.965, 15.161], [-2.308, 6.726, 15.164], [0.846, 3.979, 15.18], [-1.259, 9.507, 15.189], [-0.19, 1.214, 15.219], [-0.164, 5.946, 15.211], [0.931, 8.691, 15.211], [-4.386, 5.922, 15.221], [3.031, 3.161, 15.231], [4.091, 5.928, 15.256], [-1.219, 3.179, 15.277], [-1.149, 1.56, 16.66], [-0.08, 4.336, 16.643], [-4.335, 4.324, 16.621], [0.981, 7.09, 16.618], [-3.267, 7.083, 16.622], [4.164, 4.322, 16.641], [3.064, 7.88, 16.628], [-2.249, 5.118, 16.631], [-0.111, 10.645, 16.634], [-1.178, 7.89, 16.627], [0.954, 2.363, 16.638], [2.006, 5.122, 16.619], [-0.172, 1.2, 18.082], [0.889, 3.967, 18.072], [-3.367, 3.959, 18.065], [1.948, 6.722, 18.062], [-2.299, 6.724, 18.064], [-1.237, 9.484, 18.074], [-4.39, 5.928, 18.072], [3.048, 3.165, 18.076], [-1.203, 3.168, 18.09], [4.109, 5.924, 18.082], [-0.141, 5.931, 18.071], [0.922, 8.685, 18.07], [-1.147, 1.564, 19.514], [-0.079, 4.33, 19.51], [-4.333, 4.323, 19.503], [0.983, 7.083, 19.506], [-3.268, 7.087, 19.503], [4.172, 4.322, 19.514], [3.072, 7.88, 19.504], [-2.243, 5.122, 19.506], [-0.116, 10.643, 19.511], [-1.177, 7.882, 19.508], [0.948, 2.365, 19.511], [2.011, 5.123, 19.504], [-0.177, 1.207, 20.946], [0.887, 3.969, 20.951], [-3.361, 3.96, 20.941], [1.952, 6.72, 20.951], [-2.3, 6.72, 20.941], [-1.232, 9.479, 20.95], [-4.394, 5.932, 20.935], [3.049, 3.166, 20.948], [-1.204, 3.176, 20.948], [4.111, 5.926, 20.95], [-0.139, 5.926, 20.95], [0.924, 8.682, 20.933]]}, "structure_relaxed_in_r2scan": {"lattice_angstrom": [[6.377, 5.523, 0.0], [-6.377, 5.523, 0.0], [5.102, 0.563, 36.319]], "species": ["Cr", "B", "B", "B", "Cr", "Cr", "Cr", "B", "Cr", "Cr", "B", "B", "Cr", "B", "B", "Cr", "B", "Cr", "B", "Cr", "B", "B", "Cr", "Cr", "Cr", "Cr", "Cr", "Cr", "Cr", "Cr", "B", "B", "B", "B", "B", "B", "N", "N", "Cr", "N", "N", "Ga", "Ga", "Ga", "Ga", "N", "N", "Ga", "Ga", "N", "N", "Ga", "N", "N", "N", "Ga", "N", "Ga", "Ga", "Ga", "Ga", "Ga", "Ga", "Ga", "Ga", "Ga", "N", "N", "N", "N", "N", "N", "N", "N", "Ga", "Ga", "Ga", "Ga", "Ga", "Ga", "Ga", "Ga", "N", "N", "N", "N", "N", "N", "N", "N", "Ga", "Ga", "Ga", "Ga", "Ga", "Ga", "Ga", "Ga", "N", "N", "N", "N", "N", "N", "N", "N", "Ga", "Ga", "Ga", "Ga", "Ga", "Ga", "Ga", "Ga", "N", "N", "N", "N", "N", "N", "N", "N", "Ga", "Ga", "Ga", "Ga", "Ga", "Ga", "Ga", "Ga", "N", "N", "N", "N", "N", "N", "N", "N", "Ga", "Ga", "Ga", "Ga", "Ga", "Ga", "Ga", "Ga", "N", "N", "N", "N", "N", "N", "N", "N", "Ga", "Ga", "Ga", "Ga", "Ga", "Ga", "Ga", "Ga", "N", "N", "N", "N", "N", "N", "N", "N", "B", "B", "B", "B", "Cr", "Cr", "Cr", "Cr", "B", "B", "B", "B", "Cr", "Cr", "B", "B", "Cr", "Cr", "Cr", "Cr", "B", "B", "B", "B", "B", "B", "B", "Cr", "Cr", "Cr", "Cr", "Cr", "Cr", "B", "B", "B", "B", "B", "B", "Cr", "Cr", "Cr", "Cr", "Cr", "Cr", "B", "B", "B", "B", "B", "B", "Cr", "Cr", "Cr", "Cr", "Cr", "Cr", "B", "B", "B", "B", "B", "B", "Cr", "Cr", "Cr", "Cr", "Cr", "Cr", "B", "B", "B", "B", "B", "B", "Cr", "Cr", "Cr", "Cr", "Cr", "Cr"], "cartesian_positions_angstrom": [[1.071, 4.632, -13.95], [3.233, 3.824, -13.971], [4.315, 6.573, -13.965], [-1.004, 3.806, -13.944], [0.006, 1.841, -13.938], [-3.176, 4.617, -13.967], [2.135, 7.382, -13.965], [-4.213, 6.577, -13.941], [5.321, 4.608, -13.932], [-2.111, 7.394, -13.938], [0.041, 6.609, -13.955], [1.091, 9.343, -13.95], [2.11, 2.681, -12.583], [-0.04, 3.429, -12.503], [5.229, 6.152, -12.506], [-1.078, 5.435, -12.577], [-2.201, 9.023, -12.513], [3.143, 5.462, -12.581], [-4.353, 3.439, -12.529], [-2.136, 2.642, -12.518], [1.001, 6.268, -12.513], [-3.245, 6.226, -12.487], [-5.31, 5.402, -12.498], [-0.017, 8.215, -12.486], [1.041, 4.692, -11.157], [0.009, 1.633, -11.082], [-3.141, 4.483, -11.266], [2.15, 7.421, -11.16], [5.275, 4.569, -11.019], [-2.2, 7.489, -11.139], [0.106, 6.705, -11.066], [3.12, 4.019, -11.08], [-4.223, 6.55, -11.03], [4.199, 6.565, -11.019], [-0.946, 3.644, -10.98], [1.034, 9.359, -10.667], [0.085, 3.373, -9.91], [5.059, 6.278, -9.927], [1.921, 2.674, -9.957], [-4.118, 3.519, -9.937], [3.779, 3.473, -9.885], [-1.31, 5.544, -10.084], [4.813, 6.456, -8.069], [-3.326, 3.66, -8.128], [-0.046, 3.683, -8.0], [1.648, 2.805, -7.517], [0.039, 5.522, -7.442], [3.329, 3.746, -7.984], [1.598, 6.436, -8.338], [-1.675, 2.784, -7.485], [3.197, 5.57, -7.471], [-4.793, 6.433, -8.192], [0.028, 0.008, -7.455], [-3.243, 5.502, -7.443], [1.502, 8.234, -7.467], [-0.0, 9.252, -8.295], [-1.522, 8.29, -7.396], [-1.617, 6.459, -7.936], [-3.214, 5.506, -5.495], [-1.563, 8.292, -5.468], [-1.628, 2.765, -5.514], [0.025, 5.522, -5.497], [1.558, 8.265, -5.54], [0.012, -0.002, -5.518], [1.616, 2.757, -5.518], [3.181, 5.546, -5.516], [-4.783, 6.455, -4.865], [3.194, 3.691, -4.877], [-3.215, 3.67, -4.869], [-1.596, 6.43, -4.874], [0.009, 9.218, -4.849], [4.786, 6.447, -4.876], [0.001, 3.666, -4.893], [1.597, 6.443, -4.853], [-4.783, 6.443, -2.917], [3.188, 3.682, -2.917], [-3.188, 3.682, -2.917], [-1.594, 6.443, -2.917], [0.0, 9.204, -2.917], [4.783, 6.443, -2.917], [0.0, 3.682, -2.917], [1.594, 6.443, -2.917], [-3.188, 5.522, -2.277], [-1.594, 8.284, -2.277], [-1.594, 2.761, -2.277], [0.0, 5.522, -2.277], [1.594, 8.284, -2.277], [0.0, 0.0, -2.277], [1.594, 2.761, -2.277], [3.188, 5.522, -2.277], [-3.188, 5.522, -0.32], [-1.594, 8.284, -0.32], [-1.594, 2.761, -0.32], [0.0, 5.522, -0.32], [1.594, 8.284, -0.32], [0.0, 0.0, -0.32], [1.594, 2.761, -0.32], [3.188, 5.522, -0.32], [-4.783, 6.443, 0.32], [3.188, 3.682, 0.32], [-3.188, 3.682, 0.32], [-1.594, 6.443, 0.32], [0.0, 9.204, 0.32], [4.783, 6.443, 0.32], [0.0, 3.682, 0.32], [1.594, 6.443, 0.32], [-4.783, 6.443, 2.277], [3.188, 3.682, 2.277], [-3.188, 3.682, 2.277], [-1.594, 6.443, 2.277], [0.0, 9.204, 2.277], [4.783, 6.443, 2.277], [0.0, 3.682, 2.277], [1.594, 6.443, 2.277], [-3.188, 5.522, 2.917], [-1.594, 8.284, 2.917], [-1.594, 2.761, 2.917], [0.0, 5.522, 2.917], [1.594, 8.284, 2.917], [0.0, 0.0, 2.917], [1.594, 2.761, 2.917], [3.188, 5.522, 2.917], [-3.188, 5.523, 4.868], [-1.591, 8.283, 4.866], [-1.587, 2.761, 4.867], [-0.003, 5.521, 4.862], [1.596, 8.284, 4.868], [-0.004, 0.0, 4.868], [1.591, 2.762, 4.873], [3.189, 5.525, 4.873], [-4.785, 6.439, 5.501], [3.191, 3.679, 5.498], [-3.179, 3.679, 5.503], [-1.591, 6.442, 5.507], [0.003, 9.204, 5.503], [4.782, 6.449, 5.517], [-0.003, 3.691, 5.525], [1.585, 6.442, 5.504], [-3.155, 3.677, 7.448], [1.574, 6.442, 7.451], [3.19, 3.668, 7.447], [-1.586, 6.449, 7.456], [-4.803, 6.427, 7.452], [0.005, 9.209, 7.455], [4.787, 6.45, 7.479], [-0.005, 3.703, 7.485], [3.168, 5.52, 8.051], [-3.182, 5.521, 8.069], [1.583, 2.752, 8.062], [1.623, 8.288, 8.068], [-1.584, 8.282, 8.086], [6.365, 5.511, 8.107], [-1.576, 2.768, 8.16], [-0.011, 5.544, 8.18], [3.131, 5.477, 9.978], [1.664, 8.298, 9.997], [-3.194, 5.525, 10.001], [1.595, 2.705, 10.004], [-1.568, 8.299, 10.052], [-0.037, 10.989, 10.103], [-1.541, 2.739, 10.144], [-0.026, 5.583, 10.172], [3.173, 3.647, 10.566], [-4.808, 6.395, 10.61], [0.062, 9.136, 10.647], [4.716, 6.381, 10.648], [-3.134, 3.72, 10.716], [1.621, 6.496, 10.718], [0.088, 3.725, 10.76], [-1.687, 6.489, 10.775], [1.889, 6.59, 12.206], [0.51, 3.736, 12.217], [-3.078, 3.815, 12.218], [-2.035, 6.698, 12.226], [4.164, 6.048, 12.473], [2.927, 3.434, 12.467], [-4.675, 6.122, 12.514], [0.469, 8.869, 12.528], [-1.38, 3.298, 13.142], [-4.362, 4.346, 13.584], [-3.273, 7.178, 13.59], [0.872, 7.063, 13.607], [2.986, 7.898, 13.721], [1.9, 5.099, 13.707], [-0.203, 4.467, 13.678], [4.131, 4.42, 13.72], [-2.344, 5.178, 13.749], [0.858, 2.39, 13.78], [-1.21, 7.969, 13.772], [-0.156, 10.728, 13.786], [-1.232, 1.672, 13.769], [1.833, 6.771, 15.131], [-3.48, 4.027, 15.146], [-2.395, 6.787, 15.144], [0.763, 4.03, 15.168], [-1.328, 9.55, 15.176], [-0.276, 1.268, 15.204], [-0.236, 5.997, 15.206], [0.848, 8.738, 15.194], [-4.48, 5.987, 15.191], [2.941, 3.208, 15.202], [4.014, 5.976, 15.237], [-1.29, 3.242, 15.268], [-1.24, 1.615, 16.64], [-0.163, 4.397, 16.63], [-4.427, 4.387, 16.601], [0.902, 7.146, 16.6], [-3.358, 7.142, 16.602], [4.078, 4.376, 16.616], [2.979, 7.945, 16.607], [-2.341, 5.177, 16.604], [-0.192, 10.707, 16.622], [-1.264, 7.952, 16.616], [0.865, 2.428, 16.626], [1.918, 5.177, 16.605], [-0.259, 1.255, 18.066], [0.801, 4.024, 18.061], [-3.459, 4.02, 18.044], [1.862, 6.779, 18.046], [-2.393, 6.785, 18.044], [-1.329, 9.544, 18.056], [-4.484, 5.984, 18.045], [2.955, 3.224, 18.048], [-1.294, 3.221, 18.065], [4.021, 5.978, 18.054], [-0.228, 5.987, 18.047], [0.829, 8.737, 18.042], [-1.235, 1.624, 19.498], [-0.17, 4.392, 19.493], [-4.423, 4.387, 19.484], [0.896, 7.145, 19.491], [-3.358, 7.15, 19.486], [4.08, 4.386, 19.498], [2.984, 7.945, 19.483], [-2.325, 5.183, 19.476], [-0.206, 10.704, 19.501], [-1.265, 7.943, 19.483], [0.863, 2.429, 19.494], [1.923, 5.183, 19.49], [-0.261, 1.267, 20.928], [0.795, 4.026, 20.927], [-3.447, 4.019, 20.92], [1.866, 6.782, 20.935], [-2.38, 6.774, 20.919], [-1.323, 9.532, 20.933], [-4.474, 5.985, 20.924], [2.958, 3.223, 20.94], [-1.296, 3.226, 20.931], [4.022, 5.981, 20.945], [-0.228, 5.987, 20.936], [0.837, 8.744, 20.92]]}}, {"contact_face": "(021)", "contact_strains_percent": [-1.6, -4.9], "area_angstrom2": 52.8, "formula": "B44Cr40Ga54N61", "electron_barrier_eV": -0.24, "hole_barrier_eV": 3.39, "interface_energy_J_per_m2": 2.32, "rough_electron_barrier_at_the_opposite_face_eV": 0.43, "k_mesh": [6, 4, 1], "largest_force_eV_per_angstrom": 0.158, "relaxation_settled": true, "thickest_mixed_layer_angstrom": 0.5, "contact_atoms": 84, "contact_atoms_over_3.6_angstrom_from_the_semiconductors": 46, "structure_from_the_learned_potential": {"lattice_angstrom": [[4.783, 2.761, 0.0], [-4.783, 8.284, 0.0], [3.819, -1.909, 37.369]], "species": ["Cr", "Cr", "Cr", "Cr", "B", "B", "B", "B", "B", "B", "B", "B", "Cr", "Cr", "Cr", "Cr", "Cr", "Cr", "Cr", "Cr", "B", "B", "B", "B", "N", "N", "N", "N", "N", "N", "Ga", "Ga", "Ga", "Ga", "Ga", "Ga", "N", "N", "N", "N", "N", "N", "Ga", "Ga", "Ga", "Ga", "Ga", "Ga", "N", "N", "N", "N", "N", "N", "Ga", "Ga", "Ga", "Ga", "Ga", "Ga", "N", "N", "N", "N", "N", "N", "Ga", "Ga", "Ga", "Ga", "Ga", "Ga", "N", "N", "N", "N", "N", "N", "Ga", "Ga", "Ga", "Ga", "Ga", "Ga", "N", "N", "N", "N", "N", "N", "Ga", "Ga", "Ga", "Ga", "Ga", "Ga", "N", "N", "N", "N", "N", "N", "Ga", "Ga", "Ga", "Ga", "Ga", "Ga", "N", "N", "N", "N", "N", "N", "Ga", "Ga", "Ga", "Ga", "Ga", "Ga", "N", "N", "N", "N", "N", "N", "Ga", "Ga", "Ga", "Ga", "Ga", "Ga", "N", "N", "N", "N", "N", "N", "B", "B", "B", "B", "B", "B", "N", "B", "B", "Cr", "Cr", "Cr", "Cr", "Cr", "Cr", "Cr", "Cr", "B", "B", "B", "B", "B", "B", "B", "B", "Cr", "Cr", "Cr", "Cr", "Cr", "Cr", "Cr", "Cr", "B", "B", "B", "B", "B", "B", "B", "B", "Cr", "Cr", "Cr", "Cr", "Cr", "Cr", "Cr", "Cr", "B", "B", "B", "B", "B", "B", "B", "B", "Cr", "Cr", "Cr", "Cr"], "cartesian_positions_angstrom": [[-1.986, 9.14, -16.401], [-4.381, 7.767, -16.387], [1.594, 5.69, -16.285], [-0.791, 4.315, -16.281], [3.306, 2.73, -15.559], [0.922, 1.354, -15.559], [-0.28, 6.184, -15.511], [-2.686, 4.82, -15.45], [-3.515, 6.264, -14.943], [-1.1, 7.604, -14.948], [2.47, 4.14, -14.924], [0.12, 2.783, -14.924], [-0.609, 9.504, -14.269], [-2.988, 8.134, -14.264], [-1.763, 3.24, -14.256], [0.593, 4.68, -14.063], [1.99, 2.261, -14.003], [-0.416, 0.906, -14.007], [-1.628, 5.837, -13.828], [0.683, 7.176, -13.821], [-1.243, 7.86, -13.193], [2.468, 4.213, -13.112], [0.063, 2.829, -13.11], [-3.668, 6.536, -13.068], [-1.925, 9.068, -12.793], [-4.391, 7.785, -12.786], [-0.038, 5.725, -12.676], [-1.196, 2.265, -12.486], [1.331, 3.411, -12.484], [-3.042, 5.424, -12.437], [-4.74, 8.214, -10.79], [-0.007, 5.565, -10.747], [-1.624, 8.368, -10.717], [-3.13, 5.459, -10.565], [1.562, 2.837, -10.58], [-1.538, 2.697, -10.562], [1.546, 0.956, -10.109], [0.012, 9.171, -10.079], [-1.58, 6.516, -10.071], [3.243, 3.596, -10.043], [1.627, 6.364, -10.038], [-0.035, 3.745, -10.001], [1.576, 0.92, -8.107], [-0.002, 9.195, -8.104], [-1.584, 6.469, -8.097], [1.598, 6.412, -8.07], [3.212, 3.644, -8.071], [-0.015, 3.707, -8.05], [-3.179, 5.514, -7.494], [1.587, 2.759, -7.475], [-1.606, 8.302, -7.475], [3.194, 5.494, -7.459], [-4.766, 8.262, -7.458], [-0.011, 5.54, -7.443], [1.598, 8.282, -5.516], [-1.596, 8.289, -5.507], [3.19, 5.514, -5.495], [-0.004, 5.53, -5.487], [0.007, -0.008, -5.496], [1.594, 2.759, -5.503], [0.003, 9.197, -4.879], [-3.189, 9.204, -4.875], [1.597, 6.443, -4.876], [-1.6, 6.448, -4.877], [3.19, 3.673, -4.876], [0.0, 3.682, -4.876], [0.0, 9.204, -2.917], [-3.188, 9.204, -2.917], [1.594, 6.443, -2.917], [-1.594, 6.443, -2.917], [3.188, 3.682, -2.917], [0.0, 3.682, -2.917], [1.594, 8.284, -2.277], [-1.594, 8.284, -2.277], [3.188, 5.522, -2.277], [0.0, 5.522, -2.277], [0.0, 0.0, -2.277], [1.594, 2.761, -2.277], [1.594, 8.284, -0.32], [-1.594, 8.284, -0.32], [3.188, 5.522, -0.32], [0.0, 5.522, -0.32], [0.0, 0.0, -0.32], [1.594, 2.761, -0.32], [0.0, 9.204, 0.32], [-3.188, 9.204, 0.32], [1.594, 6.443, 0.32], [-1.594, 6.443, 0.32], [3.188, 3.682, 0.32], [0.0, 3.682, 0.32], [0.0, 9.204, 2.277], [-3.188, 9.204, 2.277], [1.594, 6.443, 2.277], [-1.594, 6.443, 2.277], [3.188, 3.682, 2.277], [0.0, 3.682, 2.277], [1.594, 8.284, 2.917], [-1.594, 8.284, 2.917], [3.188, 5.522, 2.917], [0.0, 5.522, 2.917], [0.0, 0.0, 2.917], [1.594, 2.761, 2.917], [1.597, 8.289, 4.857], [-1.595, 8.288, 4.852], [3.19, 5.527, 4.86], [-0.001, 5.523, 4.854], [0.005, 0.006, 4.86], [1.592, 2.761, 4.851], [-0.003, 9.205, 5.506], [-3.181, 9.211, 5.532], [1.588, 6.446, 5.507], [-1.59, 6.45, 5.52], [3.181, 3.679, 5.504], [0.006, 3.683, 5.528], [3.166, 3.672, 7.427], [-0.008, 9.205, 7.429], [1.576, 6.446, 7.432], [-1.581, 6.461, 7.452], [0.013, 3.682, 7.463], [-3.167, 9.221, 7.469], [-0.003, 0.011, 8.054], [3.175, 5.516, 8.051], [-3.184, 5.538, 8.073], [-0.008, 5.521, 8.151], [-1.58, 8.29, 8.177], [1.598, 2.767, 8.201], [0.001, 0.012, 9.948], [3.144, 5.498, 9.944], [-3.195, 5.55, 9.974], [-0.012, 5.492, 10.097], [-1.566, 8.307, 10.139], [1.589, 2.745, 10.18], [1.601, 6.494, 10.608], [0.048, 9.277, 10.694], [-0.103, 3.64, 10.721], [3.239, 3.698, 10.736], [-3.207, 9.14, 10.755], [-1.598, 6.43, 10.783], [3.736, 3.892, 12.116], [1.695, 6.448, 12.098], [-0.421, 3.335, 12.154], [0.344, 9.444, 12.165], [-3.535, 8.907, 12.216], [-1.948, 6.417, 12.195], [1.399, 5.166, 12.7], [1.279, 8.041, 12.938], [0.289, 1.932, 12.943], [3.062, 5.142, 13.704], [-2.958, 7.248, 13.696], [4.387, 2.796, 13.797], [0.672, 3.838, 13.824], [-0.596, 8.629, 13.836], [-1.614, 4.863, 13.86], [0.764, 6.294, 14.077], [2.001, 1.411, 14.065], [-1.117, 6.724, 14.717], [1.322, 8.166, 14.72], [2.551, 3.293, 14.727], [0.121, 1.904, 14.731], [0.48, 9.588, 15.308], [-0.724, 3.348, 15.314], [-1.929, 8.15, 15.337], [1.731, 4.724, 15.37], [-1.391, 10.064, 16.133], [-3.796, 8.696, 16.114], [2.18, 6.63, 16.111], [-0.196, 5.223, 16.112], [-0.071, 7.755, 16.321], [-2.458, 6.361, 16.322], [3.54, 4.292, 16.325], [1.141, 2.92, 16.319], [1.661, 4.779, 17.124], [-0.738, 3.399, 17.106], [0.452, 9.623, 17.105], [-1.944, 8.237, 17.113], [0.825, 6.211, 17.677], [-1.563, 4.832, 17.678], [4.408, 2.768, 17.696], [2.017, 1.388, 17.695], [2.536, 3.252, 18.508], [0.146, 1.872, 18.503], [1.34, 8.085, 18.466], [-1.05, 6.704, 18.46], [-0.914, 9.224, 18.683], [-3.304, 7.843, 18.68], [2.681, 5.766, 18.678], [0.289, 4.382, 18.682], [0.802, 6.251, 19.45], [-1.585, 4.874, 19.45], [4.389, 2.802, 19.493], [1.996, 1.424, 19.496], [-0.033, 7.689, 20.024], [-2.414, 6.315, 20.024], [3.562, 4.235, 20.073], [1.171, 2.852, 20.089], [1.684, 4.724, 20.884], [-0.706, 3.345, 20.882], [0.5, 9.542, 20.821], [-1.898, 8.174, 20.854]]}, "structure_relaxed_in_r2scan": {"lattice_angstrom": [[4.783, 2.761, 0.0], [-4.783, 8.284, 0.0], [3.771, -1.877, 37.358]], "species": ["Cr", "Cr", "Cr", "Cr", "B", "B", "B", "B", "B", "B", "B", "B", "Cr", "Cr", "Cr", "Cr", "Cr", "Cr", "Cr", "Cr", "B", "B", "B", "B", "N", "N", "N", "N", "N", "N", "Ga", "Ga", "Ga", "Ga", "Ga", "Ga", "N", "N", "N", "N", "N", "N", "Ga", "Ga", "Ga", "Ga", "Ga", "Ga", "N", "N", "N", "N", "N", "N", "Ga", "Ga", "Ga", "Ga", "Ga", "Ga", "N", "N", "N", "N", "N", "N", "Ga", "Ga", "Ga", "Ga", "Ga", "Ga", "N", "N", "N", "N", "N", "N", "Ga", "Ga", "Ga", "Ga", "Ga", "Ga", "N", "N", "N", "N", "N", "N", "Ga", "Ga", "Ga", "Ga", "Ga", "Ga", "N", "N", "N", "N", "N", "N", "Ga", "Ga", "Ga", "Ga", "Ga", "Ga", "N", "N", "N", "N", "N", "N", "Ga", "Ga", "Ga", "Ga", "Ga", "Ga", "N", "N", "N", "N", "N", "N", "Ga", "Ga", "Ga", "Ga", "Ga", "Ga", "N", "N", "N", "N", "N", "N", "B", "B", "B", "B", "B", "B", "N", "B", "B", "Cr", "Cr", "Cr", "Cr", "Cr", "Cr", "Cr", "Cr", "B", "B", "B", "B", "B", "B", "B", "B", "Cr", "Cr", "Cr", "Cr", "Cr", "Cr", "Cr", "Cr", "B", "B", "B", "B", "B", "B", "B", "B", "Cr", "Cr", "Cr", "Cr", "Cr", "Cr", "Cr", "Cr", "B", "B", "B", "B", "B", "B", "B", "B", "Cr", "Cr", "Cr", "Cr"], "cartesian_positions_angstrom": [[-1.973, 9.115, -16.428], [-4.369, 7.745, -16.43], [1.599, 5.679, -16.259], [-0.782, 4.306, -16.262], [3.325, 2.704, -15.559], [0.936, 1.324, -15.558], [-0.278, 6.181, -15.54], [-2.68, 4.809, -15.484], [-3.512, 6.26, -14.939], [-1.089, 7.59, -14.964], [2.491, 4.117, -14.943], [0.129, 2.753, -14.944], [-0.624, 9.501, -14.232], [-2.975, 8.145, -14.228], [-1.745, 3.208, -14.269], [0.61, 4.644, -14.071], [1.994, 2.256, -14.016], [-0.412, 0.898, -13.992], [-1.632, 5.765, -13.89], [0.736, 7.149, -13.876], [-1.186, 7.771, -13.239], [2.478, 4.196, -13.111], [0.072, 2.812, -13.111], [-3.644, 6.498, -13.076], [-1.856, 8.931, -12.707], [-4.37, 7.75, -12.763], [-0.039, 5.728, -12.69], [-1.198, 2.27, -12.479], [1.342, 3.392, -12.486], [-3.024, 5.392, -12.444], [-4.729, 8.201, -10.816], [-0.016, 5.579, -10.781], [-1.629, 8.387, -10.754], [-3.129, 5.462, -10.591], [1.561, 2.843, -10.602], [-1.543, 2.705, -10.594], [1.538, 0.968, -10.094], [0.016, 9.169, -10.064], [-1.582, 6.53, -10.071], [3.246, 3.6, -10.048], [1.624, 6.367, -10.031], [-0.036, 3.75, -10.004], [1.574, 0.927, -8.124], [-0.001, 9.197, -8.118], [-1.585, 6.476, -8.121], [1.598, 6.414, -8.088], [3.214, 3.646, -8.093], [-0.017, 3.712, -8.07], [-3.178, 5.516, -7.481], [1.587, 2.766, -7.466], [-1.608, 8.306, -7.465], [3.195, 5.496, -7.451], [-4.767, 8.266, -7.45], [-0.013, 5.544, -7.436], [1.598, 8.283, -5.524], [-1.598, 8.29, -5.515], [3.189, 5.514, -5.504], [-0.006, 5.531, -5.497], [0.006, -0.007, -5.505], [1.592, 2.761, -5.512], [0.003, 9.198, -4.869], [-3.189, 9.207, -4.864], [1.598, 6.444, -4.867], [-1.6, 6.45, -4.866], [3.19, 3.674, -4.866], [-0.001, 3.684, -4.866], [0.0, 9.204, -2.917], [-3.188, 9.204, -2.917], [1.594, 6.443, -2.917], [-1.594, 6.443, -2.917], [3.188, 3.682, -2.917], [0.0, 3.682, -2.917], [1.594, 8.284, -2.277], [-1.594, 8.284, -2.277], [3.188, 5.522, -2.277], [0.0, 5.522, -2.277], [0.0, 0.0, -2.277], [1.594, 2.761, -2.277], [1.594, 8.284, -0.32], [-1.594, 8.284, -0.32], [3.188, 5.522, -0.32], [0.0, 5.522, -0.32], [0.0, 0.0, -0.32], [1.594, 2.761, -0.32], [0.0, 9.204, 0.32], [-3.188, 9.204, 0.32], [1.594, 6.443, 0.32], [-1.594, 6.443, 0.32], [3.188, 3.682, 0.32], [0.0, 3.682, 0.32], [0.0, 9.204, 2.277], [-3.188, 9.204, 2.277], [1.594, 6.443, 2.277], [-1.594, 6.443, 2.277], [3.188, 3.682, 2.277], [0.0, 3.682, 2.277], [1.594, 8.284, 2.917], [-1.594, 8.284, 2.917], [3.188, 5.522, 2.917], [0.0, 5.522, 2.917], [0.0, 0.0, 2.917], [1.594, 2.761, 2.917], [1.596, 8.286, 4.869], [-1.595, 8.284, 4.863], [3.188, 5.524, 4.872], [-0.002, 5.521, 4.866], [0.003, 0.001, 4.873], [1.59, 2.758, 4.861], [-0.003, 9.2, 5.503], [-3.18, 9.208, 5.522], [1.588, 6.446, 5.502], [-1.59, 6.448, 5.515], [3.181, 3.677, 5.492], [0.006, 3.682, 5.519], [3.164, 3.666, 7.433], [-0.008, 9.196, 7.448], [1.575, 6.444, 7.448], [-1.579, 6.457, 7.468], [0.014, 3.68, 7.476], [-3.166, 9.214, 7.481], [-0.006, 0.005, 8.028], [3.176, 5.511, 8.028], [-3.181, 5.534, 8.065], [-0.005, 5.518, 8.141], [-1.582, 8.284, 8.168], [1.596, 2.76, 8.18], [-0.002, 0.002, 9.939], [3.144, 5.494, 9.939], [-3.171, 5.563, 9.993], [-0.008, 5.501, 10.122], [-1.573, 8.291, 10.174], [1.581, 2.732, 10.191], [1.616, 6.498, 10.583], [0.05, 9.269, 10.667], [-0.104, 3.633, 10.684], [3.229, 3.687, 10.694], [-3.227, 9.135, 10.732], [-1.582, 6.432, 10.786], [3.674, 3.801, 12.112], [1.739, 6.413, 12.091], [-0.411, 3.413, 12.144], [0.269, 9.462, 12.151], [-3.511, 8.917, 12.224], [-1.852, 6.299, 12.258], [1.39, 5.132, 12.64], [1.272, 8.064, 12.916], [0.23, 1.93, 12.904], [3.018, 5.154, 13.695], [-2.999, 7.222, 13.675], [4.347, 2.777, 13.732], [0.647, 3.822, 13.795], [-0.588, 8.613, 13.794], [-1.616, 4.842, 13.764], [0.762, 6.279, 14.036], [1.959, 1.419, 14.01], [-1.134, 6.728, 14.661], [1.299, 8.159, 14.696], [2.526, 3.272, 14.707], [0.093, 1.901, 14.692], [0.451, 9.574, 15.28], [-0.743, 3.346, 15.292], [-1.944, 8.16, 15.289], [1.705, 4.703, 15.34], [-1.422, 10.068, 16.103], [-3.815, 8.695, 16.069], [2.151, 6.617, 16.048], [-0.236, 5.235, 16.049], [-0.101, 7.751, 16.303], [-2.484, 6.361, 16.278], [3.512, 4.297, 16.286], [1.114, 2.917, 16.277], [1.63, 4.78, 17.093], [-0.763, 3.4, 17.077], [0.422, 9.628, 17.066], [-1.977, 8.243, 17.07], [0.8, 6.217, 17.63], [-1.594, 4.835, 17.64], [4.38, 2.772, 17.664], [1.985, 1.382, 17.659], [2.504, 3.248, 18.484], [0.116, 1.875, 18.483], [1.304, 8.1, 18.434], [-1.085, 6.714, 18.437], [-0.941, 9.224, 18.635], [-3.333, 7.844, 18.635], [2.653, 5.77, 18.632], [0.259, 4.389, 18.64], [0.769, 6.262, 19.411], [-1.621, 4.881, 19.415], [4.361, 2.807, 19.472], [1.964, 1.431, 19.477], [-0.062, 7.695, 20.0], [-2.449, 6.319, 20.0], [3.527, 4.243, 20.04], [1.139, 2.865, 20.06], [1.64, 4.742, 20.878], [-0.74, 3.364, 20.874], [0.467, 9.546, 20.795], [-1.931, 8.178, 20.818]]}}, {"contact_face": "(010)", "contact_strains_percent": [-3.9, -4.8], "area_angstrom2": 61.6, "formula": "B56Cr56Ga56N64", "electron_barrier_eV": 0.94, "hole_barrier_eV": 2.21, "interface_energy_J_per_m2": 2.1, "rough_electron_barrier_at_the_opposite_face_eV": -0.27, "k_mesh": [6, 2, 1], "largest_force_eV_per_angstrom": 0.105, "relaxation_settled": true, "thickest_mixed_layer_angstrom": 0.0, "contact_atoms": 112, "contact_atoms_over_3.6_angstrom_from_the_semiconductors": 69, "structure_from_the_learned_potential": {"lattice_angstrom": [[4.783, 2.761, 0.0], [-7.971, 8.284, 0.0], [-0.751, 1.497, 35.99]], "species": ["B", "B", "B", "B", "B", "B", "B", "B", "Cr", "Cr", "Cr", "Cr", "Cr", "Cr", "Cr", "Cr", "Cr", "Cr", "Cr", "Cr", "Cr", "Cr", "Cr", "Cr", "B", "B", "B", "B", "B", "B", "B", "B", "N", "N", "N", "N", "N", "N", "N", "N", "Ga", "Ga", "Ga", "Ga", "Ga", "Ga", "Ga", "N", "N", "N", "N", "N", "N", "N", "Ga", "Ga", "Ga", "Ga", "Ga", "Ga", "Ga", "N", "N", "N", "N", "N", "N", "N", "Ga", "Ga", "Ga", "Ga", "Ga", "Ga", "Ga", "N", "N", "N", "N", "N", "N", "N", "Ga", "Ga", "Ga", "Ga", "Ga", "Ga", "Ga", "N", "N", "N", "N", "N", "N", "N", "Ga", "Ga", "Ga", "Ga", "Ga", "Ga", "Ga", "N", "N", "N", "N", "N", "N", "N", "Ga", "Ga", "Ga", "Ga", "Ga", "Ga", "Ga", "N", "N", "N", "N", "N", "N", "N", "Ga", "Ga", "Ga", "Ga", "Ga", "Ga", "Ga", "N", "N", "N", "N", "N", "N", "N", "Ga", "Ga", "Ga", "Ga", "Ga", "Ga", "Ga", "N", "N", "N", "N", "N", "N", "N", "Cr", "Cr", "Cr", "Cr", "Cr", "Cr", "Cr", "Cr", "B", "B", "B", "B", "B", "B", "B", "B", "B", "B", "B", "B", "B", "B", "B", "B", "Cr", "Cr", "Cr", "Cr", "Cr", "Cr", "Cr", "Cr", "Cr", "Cr", "Cr", "Cr", "Cr", "Cr", "Cr", "Cr", "B", "B", "B", "B", "B", "B", "B", "B", "B", "B", "B", "B", "B", "B", "B", "B", "Cr", "Cr", "Cr", "Cr", "Cr", "Cr", "Cr", "Cr", "Cr", "Cr", "Cr", "Cr", "Cr", "Cr", "Cr", "Cr", "B", "B", "B", "B", "B", "B", "B", "B"], "cartesian_positions_angstrom": [[3.091, 3.538, -13.808], [-3.484, 9.404, -13.796], [-3.086, 3.194, -13.785], [0.699, 2.158, -13.798], [-5.874, 8.022, -13.79], [-0.696, 4.577, -13.784], [-2.09, 6.99, -13.776], [-4.48, 5.607, -13.776], [2.589, 1.638, -13.111], [1.195, 4.054, -13.103], [0.204, 0.262, -13.109], [-1.19, 2.677, -13.102], [-3.985, 7.508, -13.089], [-1.59, 8.89, -13.089], [-0.197, 6.472, -13.082], [-2.587, 5.092, -13.082], [3.094, 3.533, -11.615], [-3.49, 9.418, -11.589], [-3.072, 3.174, -11.566], [-2.094, 7.006, -11.549], [-4.47, 5.598, -11.544], [-0.693, 4.576, -11.552], [-5.872, 8.021, -11.561], [0.701, 2.156, -11.57], [2.592, 1.65, -10.713], [1.215, 4.04, -10.7], [-3.987, 7.528, -10.684], [0.19, 0.261, -10.692], [-0.185, 6.464, -10.678], [-1.191, 2.656, -10.684], [-2.584, 5.087, -10.676], [-1.599, 8.898, -10.677], [3.756, 2.367, -10.085], [2.439, 4.654, -10.051], [-2.846, 8.3, -10.02], [-3.729, 4.311, -10.013], [-1.423, 5.846, -10.015], [-5.148, 6.774, -10.02], [1.407, 0.941, -10.042], [-0.004, 3.385, -10.033], [1.562, 0.914, -8.055], [-0.013, 3.642, -8.049], [-4.829, 6.469, -8.051], [-1.586, 6.378, -8.056], [-3.244, 3.727, -8.076], [-3.181, 9.135, -8.1], [3.147, 3.686, -8.145], [-4.802, 8.305, -7.475], [0.015, 5.482, -7.466], [1.597, 2.753, -7.488], [-3.22, 5.562, -7.457], [-1.579, 8.232, -7.46], [-1.631, 2.777, -7.473], [-3.21, 11.017, -7.491], [-4.784, 8.295, -5.494], [-3.195, 5.536, -5.486], [-1.589, 8.272, -5.489], [-1.601, 2.764, -5.5], [0.01, 5.512, -5.49], [-0.004, -0.005, -5.51], [1.602, 2.762, -5.502], [-6.383, 9.205, -4.888], [-4.79, 6.452, -4.88], [-3.184, 9.201, -4.886], [-3.191, 3.689, -4.883], [-1.588, 6.432, -4.88], [3.19, 3.683, -4.887], [0.002, 3.672, -4.885], [-6.377, 9.204, -2.917], [-4.783, 6.443, -2.917], [-3.188, 9.204, -2.917], [-3.188, 3.682, -2.917], [-1.594, 6.443, -2.917], [3.188, 3.682, -2.917], [0.0, 3.682, -2.917], [-4.783, 8.284, -2.277], [-3.188, 5.522, -2.277], [-1.594, 8.284, -2.277], [-1.594, 2.761, -2.277], [0.0, 5.522, -2.277], [0.0, 0.0, -2.277], [1.594, 2.761, -2.277], [-4.783, 8.284, -0.32], [-3.188, 5.522, -0.32], [-1.594, 8.284, -0.32], [-1.594, 2.761, -0.32], [0.0, 5.522, -0.32], [0.0, 0.0, -0.32], [1.594, 2.761, -0.32], [-6.377, 9.204, 0.32], [-4.783, 6.443, 0.32], [-3.188, 9.204, 0.32], [-3.188, 3.682, 0.32], [-1.594, 6.443, 0.32], [3.188, 3.682, 0.32], [0.0, 3.682, 0.32], [-6.377, 9.204, 2.277], [-4.783, 6.443, 2.277], [-3.188, 9.204, 2.277], [-3.188, 3.682, 2.277], [-1.594, 6.443, 2.277], [3.188, 3.682, 2.277], [0.0, 3.682, 2.277], [-4.783, 8.284, 2.917], [-3.188, 5.522, 2.917], [-1.594, 8.284, 2.917], [-1.594, 2.761, 2.917], [0.0, 5.522, 2.917], [0.0, 0.0, 2.917], [1.594, 2.761, 2.917], [-4.78, 8.286, 4.864], [-3.19, 5.527, 4.863], [-1.593, 8.289, 4.863], [-1.594, 2.763, 4.86], [0.001, 5.528, 4.858], [0.002, 0.0, 4.863], [1.597, 2.763, 4.858], [-6.375, 9.206, 5.512], [-4.785, 6.447, 5.524], [-3.188, 9.204, 5.524], [-3.19, 3.685, 5.51], [-1.593, 6.447, 5.511], [3.189, 3.682, 5.51], [0.003, 3.685, 5.502], [-0.001, 3.685, 7.434], [-1.598, 6.448, 7.448], [-6.378, 9.205, 7.448], [3.192, 3.687, 7.449], [-3.185, 3.688, 7.449], [-3.192, 9.207, 7.468], [-4.785, 6.445, 7.468], [-1.587, 2.769, 8.083], [0.003, 0.007, 8.101], [-3.184, 5.527, 8.101], [1.585, 2.763, 8.102], [-0.006, 5.52, 8.102], [-4.795, 8.289, 8.127], [-1.599, 8.276, 8.127], [1.632, 2.8, 10.027], [0.049, 5.542, 10.026], [-1.554, 2.788, 10.024], [0.018, 0.043, 10.043], [-3.145, 5.521, 10.043], [-1.567, 8.306, 10.067], [-4.752, 8.302, 10.068], [3.198, 3.721, 10.634], [-3.152, 3.674, 10.634], [-3.184, 9.244, 10.699], [-4.748, 6.431, 10.7], [-0.007, 3.682, 10.79], [-1.577, 6.408, 10.796], [1.569, 0.958, 10.796], [-0.737, 4.853, 12.489], [0.646, 2.456, 12.491], [3.061, 3.814, 12.537], [-3.139, 3.506, 12.537], [-3.5, 9.647, 12.578], [-4.558, 5.954, 12.577], [-2.101, 7.217, 12.591], [-5.963, 8.379, 12.593], [1.165, 4.354, 13.194], [-1.252, 2.959, 13.198], [-0.219, 6.763, 13.226], [2.558, 1.953, 13.227], [-2.648, 5.364, 13.232], [0.131, 0.549, 13.233], [-4.031, 7.801, 13.24], [-1.638, 9.178, 13.24], [-0.046, 3.657, 14.21], [2.344, 5.037, 14.218], [-1.437, 6.067, 14.238], [1.345, 1.247, 14.239], [-3.833, 4.689, 14.247], [3.737, 2.623, 14.248], [-5.23, 7.111, 14.254], [-2.835, 8.486, 14.255], [-1.934, 4.171, 14.885], [-0.546, 1.766, 14.885], [1.838, 3.142, 14.886], [0.449, 5.547, 14.886], [-3.335, 6.587, 14.906], [-0.943, 7.967, 14.906], [-7.125, 7.629, 14.906], [-4.734, 9.01, 14.907], [-2.841, 8.489, 16.554], [3.735, 2.623, 16.547], [2.342, 5.036, 16.538], [-3.834, 4.687, 16.548], [-5.23, 7.104, 16.554], [1.345, 1.24, 16.549], [-0.05, 3.656, 16.543], [-1.444, 6.072, 16.549], [-7.125, 7.625, 17.204], [-0.549, 1.758, 17.194], [-1.942, 4.172, 17.195], [-3.337, 6.587, 17.204], [-4.733, 9.006, 17.203], [1.842, 3.139, 17.194], [0.449, 5.552, 17.195], [-0.946, 7.968, 17.204], [-3.537, 9.696, 18.235], [3.038, 3.829, 18.227], [-3.138, 3.482, 18.228], [-4.533, 5.897, 18.235], [-5.928, 8.314, 18.235], [0.647, 2.448, 18.227], [-0.747, 4.863, 18.228], [-2.142, 7.279, 18.235], [0.15, 0.55, 18.88], [-1.245, 2.966, 18.877], [-2.64, 5.381, 18.882], [-4.035, 7.797, 18.886], [2.541, 1.931, 18.88], [1.146, 4.347, 18.877], [-0.248, 6.762, 18.882], [-1.643, 9.178, 18.886], [-3.536, 9.693, 20.536], [3.039, 3.826, 20.526], [-3.141, 3.485, 20.529], [-4.534, 5.9, 20.539], [-5.927, 8.312, 20.536], [0.648, 2.446, 20.526], [-0.75, 4.866, 20.529], [-2.143, 7.281, 20.538], [0.151, 0.546, 21.178], [-1.245, 2.966, 21.17], [-2.642, 5.383, 21.184], [-4.035, 7.796, 21.191], [2.541, 1.926, 21.178], [1.143, 4.345, 21.17], [-0.251, 6.763, 21.184], [-1.644, 9.176, 21.191]]}, "structure_relaxed_in_r2scan": {"lattice_angstrom": [[4.783, 2.761, 0.0], [-7.971, 8.284, 0.0], [-0.745, 1.493, 36.003]], "species": ["B", "B", "B", "B", "B", "B", "B", "B", "Cr", "Cr", "Cr", "Cr", "Cr", "Cr", "Cr", "Cr", "Cr", "Cr", "Cr", "Cr", "Cr", "Cr", "Cr", "Cr", "B", "B", "B", "B", "B", "B", "B", "B", "N", "N", "N", "N", "N", "N", "N", "N", "Ga", "Ga", "Ga", "Ga", "Ga", "Ga", "Ga", "N", "N", "N", "N", "N", "N", "N", "Ga", "Ga", "Ga", "Ga", "Ga", "Ga", "Ga", "N", "N", "N", "N", "N", "N", "N", "Ga", "Ga", "Ga", "Ga", "Ga", "Ga", "Ga", "N", "N", "N", "N", "N", "N", "N", "Ga", "Ga", "Ga", "Ga", "Ga", "Ga", "Ga", "N", "N", "N", "N", "N", "N", "N", "Ga", "Ga", "Ga", "Ga", "Ga", "Ga", "Ga", "N", "N", "N", "N", "N", "N", "N", "Ga", "Ga", "Ga", "Ga", "Ga", "Ga", "Ga", "N", "N", "N", "N", "N", "N", "N", "Ga", "Ga", "Ga", "Ga", "Ga", "Ga", "Ga", "N", "N", "N", "N", "N", "N", "N", "Ga", "Ga", "Ga", "Ga", "Ga", "Ga", "Ga", "N", "N", "N", "N", "N", "N", "N", "Cr", "Cr", "Cr", "Cr", "Cr", "Cr", "Cr", "Cr", "B", "B", "B", "B", "B", "B", "B", "B", "B", "B", "B", "B", "B", "B", "B", "B", "Cr", "Cr", "Cr", "Cr", "Cr", "Cr", "Cr", "Cr", "Cr", "Cr", "Cr", "Cr", "Cr", "Cr", "Cr", "Cr", "B", "B", "B", "B", "B", "B", "B", "B", "B", "B", "B", "B", "B", "B", "B", "B", "Cr", "Cr", "Cr", "Cr", "Cr", "Cr", "Cr", "Cr", "Cr", "Cr", "Cr", "Cr", "Cr", "Cr", "Cr", "Cr", "B", "B", "B", "B", "B", "B", "B", "B"], "cartesian_positions_angstrom": [[3.089, 3.542, -13.793], [-3.486, 9.409, -13.783], [-3.088, 3.198, -13.776], [0.698, 2.162, -13.787], [-5.876, 8.026, -13.78], [-0.698, 4.581, -13.775], [-2.092, 6.995, -13.769], [-4.481, 5.611, -13.768], [2.586, 1.64, -13.098], [1.191, 4.058, -13.093], [0.205, 0.265, -13.098], [-1.191, 2.682, -13.092], [-3.987, 7.51, -13.077], [-1.59, 8.893, -13.078], [-0.199, 6.476, -13.071], [-2.588, 5.097, -13.07], [3.089, 3.539, -11.589], [-3.494, 9.422, -11.566], [-3.076, 3.179, -11.55], [-2.099, 7.012, -11.53], [-4.476, 5.607, -11.527], [-0.696, 4.578, -11.534], [-5.877, 8.027, -11.54], [0.695, 2.161, -11.549], [2.59, 1.655, -10.687], [1.211, 4.045, -10.677], [-3.989, 7.533, -10.658], [0.185, 0.264, -10.668], [-0.186, 6.467, -10.656], [-1.195, 2.662, -10.661], [-2.586, 5.093, -10.653], [-1.601, 8.902, -10.652], [3.748, 2.374, -10.038], [2.432, 4.663, -10.016], [-2.847, 8.301, -9.988], [-3.731, 4.316, -9.988], [-1.424, 5.848, -9.993], [-5.152, 6.781, -9.997], [1.4, 0.946, -10.023], [-0.008, 3.388, -10.015], [1.558, 0.91, -8.064], [-0.02, 3.643, -8.061], [-4.832, 6.462, -8.063], [-1.595, 6.38, -8.072], [-3.246, 3.714, -8.101], [-3.193, 9.138, -8.127], [3.141, 3.669, -8.2], [-4.803, 8.3, -7.465], [0.01, 5.486, -7.459], [1.592, 2.751, -7.48], [-3.222, 5.554, -7.453], [-1.585, 8.234, -7.455], [-1.633, 2.77, -7.474], [-3.21, 11.014, -7.485], [-4.784, 8.295, -5.499], [-3.195, 5.533, -5.492], [-1.59, 8.272, -5.495], [-1.601, 2.761, -5.512], [0.009, 5.511, -5.495], [-0.005, -0.006, -5.519], [1.604, 2.763, -5.51], [-6.382, 9.206, -4.882], [-4.788, 6.451, -4.875], [-3.184, 9.201, -4.879], [-3.19, 3.688, -4.877], [-1.588, 6.433, -4.874], [3.191, 3.683, -4.881], [0.002, 3.672, -4.88], [-6.377, 9.204, -2.917], [-4.783, 6.443, -2.917], [-3.188, 9.204, -2.917], [-3.188, 3.682, -2.917], [-1.594, 6.443, -2.917], [3.188, 3.682, -2.917], [0.0, 3.682, -2.917], [-4.783, 8.284, -2.277], [-3.188, 5.522, -2.277], [-1.594, 8.284, -2.277], [-1.594, 2.761, -2.277], [0.0, 5.522, -2.277], [0.0, 0.0, -2.277], [1.594, 2.761, -2.277], [-4.783, 8.284, -0.32], [-3.188, 5.522, -0.32], [-1.594, 8.284, -0.32], [-1.594, 2.761, -0.32], [0.0, 5.522, -0.32], [0.0, 0.0, -0.32], [1.594, 2.761, -0.32], [-6.377, 9.204, 0.32], [-4.783, 6.443, 0.32], [-3.188, 9.204, 0.32], [-3.188, 3.682, 0.32], [-1.594, 6.443, 0.32], [3.188, 3.682, 0.32], [0.0, 3.682, 0.32], [-6.377, 9.204, 2.277], [-4.783, 6.443, 2.277], [-3.188, 9.204, 2.277], [-3.188, 3.682, 2.277], [-1.594, 6.443, 2.277], [3.188, 3.682, 2.277], [0.0, 3.682, 2.277], [-4.783, 8.284, 2.917], [-3.188, 5.522, 2.917], [-1.594, 8.284, 2.917], [-1.594, 2.761, 2.917], [0.0, 5.522, 2.917], [0.0, 0.0, 2.917], [1.594, 2.761, 2.917], [-4.78, 8.285, 4.874], [-3.187, 5.524, 4.876], [-1.592, 8.286, 4.874], [-1.592, 2.763, 4.875], [0.002, 5.524, 4.87], [0.002, 0.0, 4.876], [1.597, 2.763, 4.87], [-6.373, 9.208, 5.503], [-4.782, 6.445, 5.508], [-3.187, 9.204, 5.508], [-3.189, 3.682, 5.502], [-1.589, 6.444, 5.503], [3.188, 3.682, 5.502], [0.005, 3.685, 5.502], [0.007, 3.686, 7.457], [-1.589, 6.446, 7.46], [-6.372, 9.208, 7.459], [3.192, 3.687, 7.459], [-3.183, 3.683, 7.459], [-3.188, 9.208, 7.468], [-4.78, 6.442, 7.468], [-1.582, 2.768, 8.071], [0.006, 0.009, 8.075], [-3.178, 5.523, 8.075], [1.594, 2.763, 8.108], [0.001, 5.522, 8.109], [-4.785, 8.284, 8.1], [-1.596, 8.282, 8.1], [1.643, 2.782, 10.063], [0.041, 5.556, 10.064], [-1.56, 2.782, 10.032], [0.014, 0.041, 10.037], [-3.147, 5.515, 10.037], [-1.578, 8.325, 10.063], [-4.74, 8.279, 10.063], [3.211, 3.724, 10.635], [-3.141, 3.681, 10.635], [-3.195, 9.262, 10.651], [-4.737, 6.41, 10.651], [-0.004, 3.679, 10.766], [-1.6, 6.453, 10.733], [1.599, 0.912, 10.734], [-0.713, 4.808, 12.543], [0.619, 2.499, 12.541], [3.058, 3.816, 12.582], [-3.138, 3.5, 12.582], [-3.5, 9.644, 12.593], [-4.558, 5.953, 12.593], [-2.1, 7.211, 12.582], [-5.964, 8.381, 12.583], [1.172, 4.358, 13.222], [-1.263, 2.952, 13.225], [-0.227, 6.762, 13.217], [2.554, 1.945, 13.218], [-2.644, 5.366, 13.222], [0.136, 0.548, 13.221], [-4.03, 7.798, 13.224], [-1.639, 9.178, 13.223], [-0.046, 3.655, 14.229], [2.344, 5.035, 14.242], [-1.438, 6.067, 14.214], [1.347, 1.243, 14.214], [-3.836, 4.694, 14.231], [3.742, 2.614, 14.231], [-5.23, 7.112, 14.23], [-2.832, 8.482, 14.23], [-1.938, 4.176, 14.904], [-0.54, 1.756, 14.905], [1.842, 3.133, 14.905], [0.447, 5.551, 14.907], [-3.334, 6.589, 14.912], [-0.945, 7.967, 14.912], [-7.12, 7.624, 14.912], [-4.732, 9.003, 14.912], [-2.839, 8.492, 16.535], [3.739, 2.62, 16.539], [2.343, 5.035, 16.542], [-3.833, 4.689, 16.539], [-5.224, 7.1, 16.535], [1.352, 1.233, 16.531], [-0.047, 3.654, 16.531], [-1.445, 6.076, 16.532], [-7.12, 7.623, 17.206], [-0.544, 1.755, 17.202], [-1.94, 4.173, 17.202], [-3.335, 6.589, 17.207], [-4.729, 9.003, 17.206], [1.846, 3.136, 17.202], [0.45, 5.554, 17.203], [-0.944, 7.969, 17.207], [-3.534, 9.694, 18.24], [3.042, 3.827, 18.236], [-3.136, 3.482, 18.237], [-4.53, 5.898, 18.24], [-5.924, 8.312, 18.238], [0.651, 2.446, 18.233], [-0.745, 4.864, 18.234], [-2.14, 7.28, 18.239], [0.154, 0.547, 18.884], [-1.241, 2.966, 18.882], [-2.637, 5.382, 18.885], [-4.032, 7.796, 18.888], [2.544, 1.927, 18.884], [1.148, 4.344, 18.883], [-0.247, 6.762, 18.886], [-1.64, 9.177, 18.888], [-3.533, 9.692, 20.555], [3.042, 3.826, 20.546], [-3.137, 3.484, 20.549], [-4.531, 5.899, 20.557], [-5.924, 8.312, 20.555], [0.651, 2.445, 20.543], [-0.746, 4.864, 20.546], [-2.14, 7.279, 20.557], [0.154, 0.546, 21.19], [-1.242, 2.965, 21.185], [-2.638, 5.383, 21.196], [-4.031, 7.796, 21.202], [2.544, 1.926, 21.191], [1.147, 4.345, 21.185], [-0.248, 6.763, 21.195], [-1.64, 9.176, 21.201]]}}, {"contact_face": "(010)", "contact_strains_percent": [-3.8, -4.9], "area_angstrom2": 61.6, "formula": "B56Cr56Ga56N63", "electron_barrier_eV": 1.02, "hole_barrier_eV": 2.13, "interface_energy_J_per_m2": 2.26, "rough_electron_barrier_at_the_opposite_face_eV": -0.45, "k_mesh": [6, 2, 1], "largest_force_eV_per_angstrom": 0.083, "relaxation_settled": true, "thickest_mixed_layer_angstrom": 0.0, "contact_atoms": 112, "contact_atoms_over_3.6_angstrom_from_the_semiconductors": 72, "structure_from_the_learned_potential": {"lattice_angstrom": [[4.783, 2.761, 0.0], [-7.971, 8.284, 0.0], [-0.942, 4.524, 35.992]], "species": ["B", "B", "B", "B", "B", "B", "B", "B", "Cr", "Cr", "Cr", "Cr", "Cr", "Cr", "Cr", "Cr", "Cr", "Cr", "Cr", "Cr", "Cr", "Cr", "Cr", "Cr", "B", "B", "B", "B", "B", "B", "B", "B", "N", "N", "N", "N", "N", "N", "N", "Ga", "Ga", "Ga", "Ga", "Ga", "Ga", "Ga", "N", "N", "N", "N", "N", "N", "N", "Ga", "Ga", "Ga", "Ga", "Ga", "Ga", "Ga", "N", "N", "N", "N", "N", "N", "N", "Ga", "Ga", "Ga", "Ga", "Ga", "Ga", "Ga", "N", "N", "N", "N", "N", "N", "N", "Ga", "Ga", "Ga", "Ga", "Ga", "Ga", "Ga", "N", "N", "N", "N", "N", "N", "N", "Ga", "Ga", "Ga", "Ga", "Ga", "Ga", "Ga", "N", "N", "N", "N", "N", "N", "N", "Ga", "Ga", "Ga", "Ga", "Ga", "Ga", "Ga", "N", "N", "N", "N", "N", "N", "N", "Ga", "Ga", "Ga", "Ga", "Ga", "Ga", "Ga", "N", "N", "N", "N", "N", "N", "N", "Ga", "Ga", "Ga", "Ga", "Ga", "Ga", "Ga", "N", "N", "N", "N", "N", "N", "N", "Cr", "Cr", "Cr", "Cr", "Cr", "Cr", "Cr", "Cr", "B", "B", "B", "B", "B", "B", "B", "B", "B", "B", "B", "B", "B", "B", "B", "B", "Cr", "Cr", "Cr", "Cr", "Cr", "Cr", "Cr", "Cr", "Cr", "Cr", "Cr", "Cr", "Cr", "Cr", "Cr", "Cr", "B", "B", "B", "B", "B", "B", "B", "B", "B", "B", "B", "B", "B", "B", "B", "B", "Cr", "Cr", "Cr", "Cr", "Cr", "Cr", "Cr", "Cr", "Cr", "Cr", "Cr", "Cr", "Cr", "Cr", "Cr", "Cr", "B", "B", "B", "B", "B", "B", "B", "B"], "cartesian_positions_angstrom": [[0.798, 2.07, -13.782], [-5.777, 7.935, -13.782], [3.192, 3.447, -13.776], [-1.991, 6.9, -13.755], [-3.387, 9.319, -13.776], [-2.989, 3.104, -13.754], [-4.384, 5.521, -13.752], [-0.597, 4.484, -13.752], [-5.285, 9.832, -13.108], [-7.665, 8.458, -13.107], [-3.885, 7.417, -13.067], [1.295, 3.968, -13.068], [-1.493, 8.798, -13.066], [-1.096, 2.587, -13.067], [-0.1, 6.383, -13.046], [-2.491, 5.002, -13.046], [0.789, 2.089, -11.56], [-5.762, 7.912, -11.559], [-2.005, 6.923, -11.529], [-2.971, 3.075, -11.526], [3.227, 3.39, -11.538], [-3.416, 9.375, -11.537], [-4.382, 5.518, -11.514], [-0.595, 4.481, -11.515], [-5.328, 9.805, -10.822], [-7.61, 8.49, -10.814], [-3.9, 7.461, -10.659], [1.328, 3.929, -10.658], [-2.493, 5.002, -10.652], [-0.098, 6.377, -10.651], [-1.524, 8.825, -10.648], [-1.086, 2.543, -10.649], [-6.462, 9.15, -10.094], [-2.786, 8.258, -9.977], [2.574, 4.497, -9.976], [-1.342, 5.771, -9.985], [0.091, 3.292, -10.003], [-3.641, 4.229, -9.984], [-5.07, 6.708, -10.002], [1.577, 0.906, -8.113], [-4.814, 6.46, -8.036], [0.003, 3.639, -8.036], [-1.565, 6.37, -8.05], [-3.233, 3.737, -8.049], [3.115, 3.748, -8.117], [-3.166, 9.102, -8.119], [4.733, 2.728, -7.609], [-4.799, 8.3, -7.481], [1.603, 2.732, -7.481], [-3.206, 5.569, -7.446], [0.035, 5.478, -7.446], [-1.565, 8.227, -7.445], [-1.625, 2.809, -7.443], [-4.787, 8.294, -5.503], [-3.19, 5.539, -5.477], [-1.585, 8.272, -5.483], [-1.598, 2.773, -5.482], [0.015, 5.511, -5.478], [-0.015, -0.01, -5.551], [1.602, 2.75, -5.503], [-6.395, 9.191, -4.904], [-4.786, 6.456, -4.879], [-3.187, 9.205, -4.9], [-3.189, 3.692, -4.874], [-1.584, 6.434, -4.874], [3.191, 3.679, -4.9], [0.011, 3.67, -4.879], [-6.377, 9.204, -2.917], [-4.783, 6.443, -2.917], [-3.188, 9.204, -2.917], [-3.188, 3.682, -2.917], [-1.594, 6.443, -2.917], [3.188, 3.682, -2.917], [0.0, 3.682, -2.917], [-4.783, 8.284, -2.277], [-3.188, 5.522, -2.277], [-1.594, 8.284, -2.277], [-1.594, 2.761, -2.277], [0.0, 5.522, -2.277], [0.0, 0.0, -2.277], [1.594, 2.761, -2.277], [-4.783, 8.284, -0.32], [-3.188, 5.522, -0.32], [-1.594, 8.284, -0.32], [-1.594, 2.761, -0.32], [0.0, 5.522, -0.32], [0.0, 0.0, -0.32], [1.594, 2.761, -0.32], [-6.377, 9.204, 0.32], [-4.783, 6.443, 0.32], [-3.188, 9.204, 0.32], [-3.188, 3.682, 0.32], [-1.594, 6.443, 0.32], [3.188, 3.682, 0.32], [0.0, 3.682, 0.32], [-6.377, 9.204, 2.277], [-4.783, 6.443, 2.277], [-3.188, 9.204, 2.277], [-3.188, 3.682, 2.277], [-1.594, 6.443, 2.277], [3.188, 3.682, 2.277], [0.0, 3.682, 2.277], [-4.783, 8.284, 2.917], [-3.188, 5.522, 2.917], [-1.594, 8.284, 2.917], [-1.594, 2.761, 2.917], [0.0, 5.522, 2.917], [0.0, 0.0, 2.917], [1.594, 2.761, 2.917], [-4.782, 8.285, 4.863], [-3.188, 5.528, 4.863], [-1.592, 8.286, 4.863], [-1.593, 2.766, 4.859], [-0.001, 5.527, 4.863], [0.002, 0.002, 4.859], [1.594, 2.764, 4.861], [-6.377, 9.205, 5.511], [-4.783, 6.444, 5.522], [-3.187, 9.207, 5.512], [-3.188, 3.686, 5.511], [-1.596, 6.446, 5.522], [3.191, 3.685, 5.504], [-0.002, 3.685, 5.511], [3.187, 3.685, 7.439], [-3.191, 3.686, 7.449], [-3.19, 9.206, 7.45], [0.002, 3.686, 7.45], [1.596, 0.926, 7.451], [-1.596, 6.445, 7.466], [-4.786, 6.447, 7.466], [1.6, 2.769, 8.084], [0.004, 5.527, 8.1], [-4.781, 8.292, 8.102], [-1.6, 2.76, 8.104], [-3.196, 11.046, 8.105], [-3.193, 5.518, 8.123], [-1.605, 8.288, 8.123], [1.636, 2.789, 10.026], [-1.55, 2.776, 10.034], [0.031, 0.038, 10.036], [0.048, 5.517, 10.041], [-4.767, 8.333, 10.042], [-3.163, 5.544, 10.061], [-1.566, 8.301, 10.063], [0.036, 3.673, 10.643], [1.601, 0.963, 10.643], [-1.558, 6.428, 10.696], [-4.781, 6.487, 10.697], [3.181, 3.683, 10.778], [-3.206, 9.232, 10.788], [-3.176, 3.658, 10.787], [2.45, 4.874, 12.503], [3.849, 2.449, 12.504], [0.048, 3.515, 12.54], [1.469, 1.052, 12.542], [-1.384, 5.985, 12.569], [-5.08, 6.864, 12.575], [-2.781, 8.403, 12.602], [-3.685, 4.446, 12.601], [-0.421, 1.6, 13.207], [1.934, 2.96, 13.211], [-1.799, 4.029, 13.244], [-6.978, 7.479, 13.247], [0.517, 5.367, 13.251], [-4.663, 8.814, 13.252], [-3.23, 6.422, 13.264], [-0.841, 7.804, 13.265], [-1.15, 2.784, 14.221], [0.239, 0.378, 14.223], [1.262, 4.177, 14.224], [2.651, 1.77, 14.225], [-2.534, 5.208, 14.263], [-3.936, 7.628, 14.265], [-0.148, 6.589, 14.264], [-1.543, 9.013, 14.265], [0.752, 2.277, 14.907], [3.143, 3.658, 14.92], [-3.035, 3.313, 14.929], [-3.434, 9.526, 14.931], [-0.638, 4.682, 14.932], [-5.832, 8.156, 14.935], [-4.433, 5.733, 14.944], [-2.038, 7.106, 14.944], [-2.537, 5.211, 16.57], [-0.144, 6.593, 16.571], [-3.931, 7.631, 16.573], [-1.542, 9.01, 16.572], [2.646, 1.762, 16.563], [0.252, 0.38, 16.562], [1.253, 4.175, 16.561], [-1.141, 2.793, 16.56], [-4.43, 5.731, 17.233], [-2.039, 7.11, 17.233], [-5.825, 8.147, 17.231], [-3.434, 9.527, 17.232], [0.752, 2.276, 17.222], [3.144, 3.657, 17.223], [-0.642, 4.692, 17.226], [-3.034, 3.311, 17.226], [-3.732, 4.521, 18.255], [-1.34, 5.901, 18.254], [-5.128, 6.939, 18.259], [-2.737, 8.32, 18.26], [1.449, 1.07, 18.252], [3.84, 2.45, 18.255], [0.056, 3.483, 18.248], [2.447, 4.864, 18.25], [-0.843, 7.802, 18.912], [-3.235, 6.422, 18.912], [-7.021, 7.457, 18.914], [-4.63, 8.838, 18.914], [-0.442, 1.585, 18.907], [1.949, 2.966, 18.907], [-1.837, 4.001, 18.905], [0.554, 5.382, 18.904], [-3.733, 4.527, 20.55], [-1.343, 5.907, 20.55], [-5.128, 6.942, 20.565], [-2.737, 8.322, 20.565], [1.452, 1.067, 20.564], [3.843, 2.448, 20.564], [0.059, 3.48, 20.549], [2.451, 4.861, 20.55], [-0.845, 7.805, 21.209], [-3.235, 6.423, 21.212], [-7.02, 7.454, 21.224], [-4.629, 8.836, 21.224], [-0.441, 1.584, 21.211], [1.951, 2.962, 21.209], [-1.838, 4.003, 21.186], [0.554, 5.384, 21.185]]}, "structure_relaxed_in_r2scan": {"lattice_angstrom": [[4.783, 2.761, 0.0], [-7.971, 8.284, 0.0], [-0.94, 4.526, 36.02]], "species": ["B", "B", "B", "B", "B", "B", "B", "B", "Cr", "Cr", "Cr", "Cr", "Cr", "Cr", "Cr", "Cr", "Cr", "Cr", "Cr", "Cr", "Cr", "Cr", "Cr", "Cr", "B", "B", "B", "B", "B", "B", "B", "B", "N", "N", "N", "N", "N", "N", "N", "Ga", "Ga", "Ga", "Ga", "Ga", "Ga", "Ga", "N", "N", "N", "N", "N", "N", "N", "Ga", "Ga", "Ga", "Ga", "Ga", "Ga", "Ga", "N", "N", "N", "N", "N", "N", "N", "Ga", "Ga", "Ga", "Ga", "Ga", "Ga", "Ga", "N", "N", "N", "N", "N", "N", "N", "Ga", "Ga", "Ga", "Ga", "Ga", "Ga", "Ga", "N", "N", "N", "N", "N", "N", "N", "Ga", "Ga", "Ga", "Ga", "Ga", "Ga", "Ga", "N", "N", "N", "N", "N", "N", "N", "Ga", "Ga", "Ga", "Ga", "Ga", "Ga", "Ga", "N", "N", "N", "N", "N", "N", "N", "Ga", "Ga", "Ga", "Ga", "Ga", "Ga", "Ga", "N", "N", "N", "N", "N", "N", "N", "Ga", "Ga", "Ga", "Ga", "Ga", "Ga", "Ga", "N", "N", "N", "N", "N", "N", "N", "Cr", "Cr", "Cr", "Cr", "Cr", "Cr", "Cr", "Cr", "B", "B", "B", "B", "B", "B", "B", "B", "B", "B", "B", "B", "B", "B", "B", "B", "Cr", "Cr", "Cr", "Cr", "Cr", "Cr", "Cr", "Cr", "Cr", "Cr", "Cr", "Cr", "Cr", "Cr", "Cr", "Cr", "B", "B", "B", "B", "B", "B", "B", "B", "B", "B", "B", "B", "B", "B", "B", "B", "Cr", "Cr", "Cr", "Cr", "Cr", "Cr", "Cr", "Cr", "Cr", "Cr", "Cr", "Cr", "Cr", "Cr", "Cr", "Cr", "B", "B", "B", "B", "B", "B", "B", "B"], "cartesian_positions_angstrom": [[0.795, 2.071, -13.802], [-5.779, 7.936, -13.801], [3.191, 3.444, -13.796], [-1.991, 6.896, -13.762], [-3.392, 9.323, -13.794], [-2.994, 3.11, -13.763], [-4.384, 5.519, -13.76], [-0.6, 4.487, -13.76], [-5.29, 9.831, -13.12], [-7.665, 8.46, -13.119], [-3.885, 7.42, -13.086], [1.295, 3.97, -13.085], [-1.497, 8.797, -13.086], [-1.1, 2.587, -13.085], [-0.101, 6.383, -13.036], [-2.492, 5.003, -13.035], [0.751, 2.147, -11.56], [-5.735, 7.859, -11.559], [-2.052, 7.001, -11.506], [-2.933, 3.004, -11.507], [3.22, 3.395, -11.528], [-3.42, 9.373, -11.526], [-4.421, 5.58, -11.5], [-0.566, 4.424, -11.5], [-5.345, 9.799, -10.888], [-7.602, 8.496, -10.881], [-3.912, 7.477, -10.602], [1.332, 3.917, -10.602], [-2.495, 5.008, -10.69], [-0.098, 6.379, -10.69], [-1.537, 8.841, -10.594], [-1.083, 2.53, -10.594], [-6.466, 9.152, -10.126], [-2.808, 8.288, -9.918], [2.586, 4.467, -9.918], [-1.347, 5.779, -10.006], [0.09, 3.283, -9.956], [-3.639, 4.226, -10.007], [-5.082, 6.718, -9.956], [1.573, 0.908, -8.166], [-4.817, 6.457, -8.033], [-0.005, 3.644, -8.033], [-1.571, 6.368, -8.102], [-3.241, 3.739, -8.102], [3.106, 3.748, -8.111], [-3.171, 9.099, -8.111], [4.735, 2.733, -7.601], [-4.812, 8.303, -7.469], [1.596, 2.726, -7.469], [-3.201, 5.566, -7.45], [0.032, 5.489, -7.449], [-1.564, 8.219, -7.432], [-1.635, 2.819, -7.432], [-4.792, 8.296, -5.507], [-3.187, 5.538, -5.492], [-1.584, 8.266, -5.485], [-1.604, 2.778, -5.485], [0.014, 5.516, -5.492], [-0.012, -0.007, -5.564], [1.6, 2.747, -5.507], [-6.396, 9.193, -4.892], [-4.783, 6.455, -4.874], [-3.187, 9.208, -4.896], [-3.193, 3.696, -4.866], [-1.584, 6.432, -4.866], [3.192, 3.681, -4.896], [0.01, 3.675, -4.874], [-6.377, 9.204, -2.917], [-4.783, 6.443, -2.917], [-3.188, 9.204, -2.917], [-3.188, 3.682, -2.917], [-1.594, 6.443, -2.917], [3.188, 3.682, -2.917], [0.0, 3.682, -2.917], [-4.783, 8.284, -2.277], [-3.188, 5.522, -2.277], [-1.594, 8.284, -2.277], [-1.594, 2.761, -2.277], [0.0, 5.522, -2.277], [0.0, 0.0, -2.277], [1.594, 2.761, -2.277], [-4.783, 8.284, -0.32], [-3.188, 5.522, -0.32], [-1.594, 8.284, -0.32], [-1.594, 2.761, -0.32], [0.0, 5.522, -0.32], [0.0, 0.0, -0.32], [1.594, 2.761, -0.32], [-6.377, 9.204, 0.32], [-4.783, 6.443, 0.32], [-3.188, 9.204, 0.32], [-3.188, 3.682, 0.32], [-1.594, 6.443, 0.32], [3.188, 3.682, 0.32], [0.0, 3.682, 0.32], [-6.377, 9.204, 2.277], [-4.783, 6.443, 2.277], [-3.188, 9.204, 2.277], [-3.188, 3.682, 2.277], [-1.594, 6.443, 2.277], [3.188, 3.682, 2.277], [0.0, 3.682, 2.277], [-4.783, 8.284, 2.917], [-3.188, 5.522, 2.917], [-1.594, 8.284, 2.917], [-1.594, 2.761, 2.917], [0.0, 5.522, 2.917], [0.0, 0.0, 2.917], [1.594, 2.761, 2.917], [-4.784, 8.282, 4.877], [-3.19, 5.522, 4.876], [-1.595, 8.282, 4.876], [-1.595, 2.76, 4.873], [-0.002, 5.521, 4.877], [-0.0, -0.001, 4.873], [1.593, 2.76, 4.877], [-6.38, 9.202, 5.505], [-4.784, 6.441, 5.506], [-3.189, 9.205, 5.503], [-3.188, 3.68, 5.503], [-1.596, 6.442, 5.506], [3.189, 3.682, 5.502], [-0.003, 3.679, 5.505], [3.188, 3.68, 7.46], [-3.189, 3.679, 7.461], [-3.19, 9.203, 7.462], [0.0, 3.678, 7.465], [1.592, 0.92, 7.465], [-1.596, 6.438, 7.467], [-4.786, 6.442, 7.467], [1.599, 2.762, 8.079], [0.003, 5.519, 8.081], [-4.783, 8.286, 8.081], [-1.599, 2.755, 8.106], [-3.195, 11.042, 8.106], [-3.194, 5.516, 8.097], [-1.601, 8.28, 8.096], [1.63, 2.78, 10.046], [-1.559, 2.781, 10.065], [0.036, 0.018, 10.064], [0.043, 5.517, 10.044], [-4.765, 8.321, 10.046], [-3.17, 5.549, 10.059], [-1.56, 8.283, 10.058], [0.036, 3.678, 10.636], [1.61, 0.951, 10.636], [-1.559, 6.417, 10.657], [-4.786, 6.482, 10.659], [3.184, 3.677, 10.765], [-3.184, 9.196, 10.73], [-3.192, 3.685, 10.732], [2.465, 4.845, 12.562], [3.828, 2.484, 12.562], [0.052, 3.512, 12.578], [1.47, 1.056, 12.579], [-1.371, 5.973, 12.581], [-5.086, 6.878, 12.583], [-2.773, 8.395, 12.601], [-3.69, 4.456, 12.601], [-0.404, 1.613, 13.231], [1.915, 2.952, 13.234], [-1.805, 4.024, 13.239], [-6.988, 7.478, 13.243], [0.528, 5.371, 13.246], [-4.654, 8.825, 13.244], [-3.229, 6.425, 13.243], [-0.84, 7.805, 13.248], [-1.141, 2.797, 14.22], [0.252, 0.384, 14.222], [1.253, 4.179, 14.224], [2.647, 1.765, 14.224], [-2.534, 5.214, 14.23], [-3.932, 7.629, 14.233], [-0.145, 6.595, 14.235], [-1.538, 9.013, 14.235], [0.753, 2.281, 14.943], [3.145, 3.661, 14.935], [-3.033, 3.316, 14.938], [-3.432, 9.529, 14.938], [-0.642, 4.695, 14.945], [-5.824, 8.15, 14.945], [-4.428, 5.733, 14.943], [-2.038, 7.113, 14.943], [-2.535, 5.215, 16.55], [-0.141, 6.595, 16.551], [-3.93, 7.636, 16.554], [-1.54, 9.015, 16.553], [2.649, 1.764, 16.548], [0.254, 0.382, 16.549], [1.255, 4.178, 16.546], [-1.139, 2.794, 16.545], [-4.429, 5.735, 17.229], [-2.038, 7.116, 17.229], [-5.823, 8.149, 17.234], [-3.432, 9.53, 17.234], [0.755, 2.279, 17.228], [3.146, 3.66, 17.228], [-0.642, 4.696, 17.226], [-3.032, 3.316, 17.227], [-3.73, 4.525, 18.256], [-1.34, 5.906, 18.254], [-5.126, 6.942, 18.262], [-2.736, 8.324, 18.263], [1.451, 1.072, 18.26], [3.842, 2.453, 18.263], [0.057, 3.487, 18.252], [2.449, 4.868, 18.255], [-0.843, 7.806, 18.907], [-3.233, 6.424, 18.908], [-7.017, 7.458, 18.918], [-4.63, 8.842, 18.918], [-0.441, 1.59, 18.907], [1.95, 2.968, 18.906], [-1.836, 4.006, 18.901], [0.554, 5.386, 18.904], [-3.735, 4.533, 20.555], [-1.344, 5.913, 20.555], [-5.129, 6.946, 20.575], [-2.738, 8.326, 20.574], [1.453, 1.067, 20.575], [3.845, 2.448, 20.575], [0.06, 3.481, 20.555], [2.453, 4.862, 20.555], [-0.846, 7.811, 21.216], [-3.235, 6.427, 21.219], [-7.018, 7.457, 21.241], [-4.628, 8.84, 21.241], [-0.44, 1.586, 21.219], [1.953, 2.963, 21.216], [-1.837, 4.007, 21.193], [0.554, 5.387, 21.19]]}}], "notes_on_the_results": {"notes": ["in cells 2, 3 and 4 the two interfaces together hold much more N than the semiconductor's formula gives, as the search could add and remove atoms; a real contact with less N to draw on could have another barrier", "at electron barriers under 0.29 eV the Fermi level is inside r²SCAN's own conduction band, whose electrons may hold the barrier up", "the search could add or remove atoms at the chemical potentials given, as if from a reservoir, and the interface energy includes what that gained; had the two crystals been their only source, with pure elements left over, the same cells would give 3.08 J/m², or less if those elements reacted in turn"]}, "run_times": ["structure search with the learned potential PET-MAD, 8 runs (156 to 251 atoms): 613 to 1,607 s each on 16 vCPUs (AMD EPYC, Intel Xeon).", "r²SCAN relaxation in our DFT code, 4 runs (199 to 251 atoms): 295 to 1,059 s each on 16 vCPUs (AMD EPYC).", "r²SCAN single point in our DFT code (251 atoms): 1,278 s on 60 vCPUs (AMD EPYC).", "r²SCAN single point in our DFT code, 3 runs (199 to 232 atoms): 219 to 364 s each on 16 vCPUs (AMD EPYC, Intel Xeon)."]}